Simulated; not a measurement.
{"formula": "Cu10Te4S13", "space_group": "Cm", "property": "point defect", "of": {"defect": "interstitial Cu"}, "method": {"name": "HSE06 supercell at one k-point, with the atoms held where r²SCAN left them after a search in PBEsol, and corrected for its size", "program": "VASP 6.6.1, with our DFT code for the band gap and the permittivities, our DFT code for the step to the valence-band top, and pydefect 0.10.1 for the correction", "known_error": "This sort of defect wasn't checked systematically, but donors' levels deeper than 0.1 eV were 0.3 eV from measured ones on average, and anion vacancies' 0.5 eV. Any check of this hybrid's levels against measurement, here or in the notes, used r²SCAN's step from the supercell's highest filled level to the valence-band top. None was repeated with the hybrid's own step, which is used here. That step is calculated in our DFT code, and is taken to be the same in VASP."}, "notes": ["Charges from +3 to −1 were calculated, in a supercell of 54 atoms whose images lie 10.1 Å apart. There, at one mean-value k-point, away from Γ, VASP relaxed ten defect structures with PBEsol, and then, with r²SCAN, the best at each charge that the defect held. A relaxation stops, often at its first step in the second functional, once it is predicted to gain under 4 meV more in the first or 8 meV in the second, and that gain is counted. One that runs out of steps may have up to 50 meV left. The size correction (after Kumagai and Oba) uses a static permittivity of 12.5 to 13.7 by axis.", "Where Cu has a partly filled d or f shell, its levels are less sure, since its structures and spins come from semilocal functionals, and a hybrid too can misplace such a shell.", "Only its likeliest places were calculated, so a lower one may have been missed. Only the nearest neighbours are listed, so longer bonds may be left out.", "The remaining notes are on the crystal's structure and ground state.", "r²SCAN puts Cu's and Ag's filled d levels too high, so such a compound's gap is typically 0.6 to 1.1 eV too narrow, and can close."], "caution": "Some of these results are doubtful; see the notes after them.", "values": {"host_band_gap_eV": 1.25, "stable_charges": [1, -1], "further_charges_may_be_stable": true, "transition_levels": [{"charges": "+1/-1", "above_valence_band_eV": 1.11, "below_conduction_band_eV": 0.14}]}, "structure": {"cell": {"a": 10.142, "b": 14.619, "c": 8.914, "beta": 124.49}, "sites": [["Cu", "2a", 0, 0, 0], ["Cu", "2a", 0.4311, 0, 0.9897], ["Cu", "4b", 0.0952, 0.3742, 0.7456], ["Cu", "4b", 0.2147, 0.2545, 0.4976], ["Cu", "4b", 0.3305, 0.1098, 0.2265], ["Cu", "4b", 0.3356, 0.3747, 0.2451], ["Te", "2a", 0.2112, 0, 0.5283], ["Te", "2a", 0.6991, 0, 0.4696], ["Te", "4b", 0.4698, 0.2646, 0.9831], ["S", "2a", 0.2286, 0, 0.02], ["S", "2a", 0.7419, 0, 0.7711], ["S", "2a", 0.9631, 0, 0.2229], ["S", "4b", 0.0781, 0.3867, 0.9921], ["S", "4b", 0.1995, 0.2363, 0.7438], ["S", "4b", 0.3419, 0.1263, 0.4807], ["S", "4b", 0.3693, 0.3747, 0.5203], ["S", "4b", 0.453, 0.2401, 0.2453]], "relaxed_in": "r²SCAN", "starting_structure": "a calculated one from the Open Quantum Materials Database"}, "ground_state": {"method": "r²SCAN", "program": "our DFT code", "energy_above_hull_meV_per_atom": 19, "magnetic_order": "none"}, "notes_on_the_results": {"notes": ["VASP then ran HSE06 on three of the defect's structures and on the perfect cell, with the atoms held. Those are the states that were stable in r²SCAN or might become so, with any other spin that lay lowest in PBEsol but that neither of the two could hold, and the hybrid hasn't tested any other charge. The valence-band top is the perfect cell's highest level, moved by HSE06's own step from its k-point to the true top, and the gap of 1.2 eV is HSE06's by our DFT code. These values leave out spin–orbit coupling, which narrows the ground state's gap by 0.02 eV. The step from the perfect cell's highest filled level to the valence-band top is 0.29 eV, by two HSE06 runs in our DFT code on r²SCAN's structures: the perfect supercell at its one k-point, and the crystal's own cell on a k-mesh. Having only one k-point shifts that level, usually downwards through the exact exchange, and counting the step from it cancels that error.", "As the Fermi level rises through the gap, the defect's charge goes from +1 to −1. (+1/−1) lies 1.11 eV above the valence-band top and 0.14 eV below the conduction-band bottom. It takes more than one electron at once, but there the charge 0 lies 0.07 eV higher by a hydrogen-like estimate, so near that a negative U isn't shown.", "Counting from the valence-band top, the study from r²SCAN's energies, in the same gap, has (+1/0) at 0.98 eV; (0/−1) at 1.06 eV.", "At a charge of +1, it has 3 S at 2.23 to 2.43 Å. At a charge of −1, it has 4 S at 2.38 to 2.42 Å and 1 Cu at 2.45 Å, and one Te atom has moved 0.8 Å away from it.", "A charge of 0 came out stable in r²SCAN, and here its energy is only an estimate, so the level that skips it may be false."]}, "run_times": {"this_property": ["Our DFT code, HSE06 single point with band energies (27 atoms, 3×3×3 k-mesh, bands at 5 k-points): 6.3 min on 32 vCPUs (AMD EPYC).", "Our DFT code, r²SCAN single point with band energies (27 atoms, 32 k-points, bands at 4 k-points): 13 s on 16 vCPUs (AMD EPYC).", "Our DFT code, r²SCAN DFPT Γ-point phonons, permittivity and Born charges with their ground state (27 atoms, 45 k-points, 135-point k-mesh for the density and further k-points of its own for the field's response): 14 min on 16 vCPUs (AMD EPYC).", "pydefect, finite-size charge corrections, 12 runs: 2 to 3 s each on 4 vCPUs (AMD EPYC), summing to 25 s.", "Our DFT code, HSE06 single point of the perfect supercell for the step to the valence-band top (54 atoms, 1 k-point): 37 s on 16 vCPUs (Intel Xeon).", "Our DFT code, HSE06 single point with band edges for the step to the valence-band top (27 atoms, 64 k-points): 2.9 min on 16 vCPUs (Intel Xeon).", "Its runs, timed or not, include those on the perfect crystal, and the semilocal search for the defect's structures."]}}